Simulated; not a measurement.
{"formula": "CaPdPt3B", "space_group": "P6/mmm", "property": "optical response and colour of a metal", "method": {"name": "r²SCAN", "program": "dft", "known_error": "In our tests on 21 metals, its reflectance near 633 nm missed the measured one by 4 percentage points in the median, but by 19 to 28 in copper, TiN and AuAl₂, and in an earlier test by 38 in VN."}, "notes": ["The spectrum is that of independent particles, without local fields or spin–orbit coupling. The free electrons' damping isn't calculated, but taken as 0.1 eV. The transitions between bands are smeared by 0.1 eV, and their lifetimes, which would smooth peaks and dips, are left out.", "A reflectance is a flat surface's at normal incidence, and the colour is that of its mirror reflection in daylight. They and ε are means over polarisations. The film is free-standing and has that mean ε, and the sunlight is AM1.5G. The sphere is far smaller than the wavelength, and a value for a range is a mean over photon energy.", "The lowest plasmon is taken as the first energy at which ε₁ rises through zero with an ε₂ under 2, or under 5 if that zero is sharp."], "structure": {"cell": {"a": 5.441, "c": 7.577}, "sites": [["Ca", "1a", 0, 0, 0], ["Ca", "1b", 0, 0, 0.5], ["Pd", "2c", "1/3", "2/3", 0], ["Pt", "6i", 0.5, 0, 0.3012], ["B", "2d", "1/3", "2/3", 0.5]], "relaxed_in": "r²SCAN", "starting_structure": "a calculated one from the Open Quantum Materials Database"}, "values": {"unscreened_plasma_energy_of_free_electrons_eV": 4.34, "polarisation_of_plasmon_and_onset": "none, as they are those of the mean ε", "lowest_plasmon_eV": null, "interband_onset_eV": null, "reflectance_percent": {"450 nm": 53, "550 nm": 58, "633 nm": 60, "650 nm": 59}, "permittivity_at_633_nm": {"ε1": -5.0, "ε2": 20}, "interband_ε2": {"0.5 eV": 74, "0.75 eV": 52, "1 eV": 38, "1.25 eV": 31, "1.5 eV": 26, "2 eV": 19, "3 eV": 12, "5 eV": 4.3}, "plasmonic_quality_−ε1/ε2_at_633_nm": 0.25, "colour_CIELAB": {"L*": 81, "a*": 1, "b*": 5, "C*": 5}, "sunlight_absorbed_by_an_opaque_piece_percent": 38, "daylight_through_a_10_nm_film_percent": 26, "width_of_hyperbolic_range_eV": 0.0, "absorption_of_a_small_sphere_in_water_um2_per_um3": {"400 to 700 nm": 17, "700 to 1350 nm": 5.2}, "mean_interband_ε2_from_800_to_2500_nm": 43}, "ground_state": {"method": "r²SCAN", "program": "dft", "energy_above_hull_meV_per_atom": 0, "magnetic_order": "none"}, "notes_on_the_results": {"notes": ["The free electrons' plasma energy is 4.34 eV (4.3 across c and 4.4 along c). The mean ε₁ first rises through zero at 5.20 eV, but with an ε₂ of 4.3 that is too damped to count as a plasmon. With such a loss a zero counts only if its width is under a fifth of its energy, and this one's width is 3.09 eV. The mean ε has no plasmon up to 24 eV.", "The mean ε₂ of the transitions between bands is already over 1 at 0.3 eV, the lowest energy that is looked at, so no onset is given.", "At 633 nm, by axis, ε is 0.90 + 20i across c and −17 + 20i along c. Depending on the polarisation, it reflects 53% across c and 73% along c, a contrast of 20 points.", "Between 0.5 and 5 eV, a small sphere of it in water absorbs with its most prominent peak at 4.81 eV, where its cross-section for each volume is 90 μm² per μm³ and ε is −1.7 + 4.8i for the polarisation that absorbs most. The sphere's plasmon needs ε₁ near −3.5 and a small ε₂.", "From 2.59 eV to 3.09 eV, ε₁ is negative for one polarisation and positive for another, and that is the widest of several such stretches. But to count as hyperbolic it has to be larger in size than ε₂ in both, and no such range is 0.05 eV wide. Within that stretch it comes nearest at 2.96 eV, where ε is 0.52 + 13i across c and −7.3 + 8.3i along c."]}, "run_times": {"this_property": ["r²SCAN single point with independent-particle optics (12 atoms, 384 k-points, 196 bands, k·p interpolation between the k-points): 2.8 min on 4 vCPUs (AMD EPYC)."]}}